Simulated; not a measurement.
{"formula": "Sr2Au2SbAs", "space_group": "P-6m2", "property": "Mössbauer parameters", "of": {"nucleus": "121Sb"}, "method": {"name": "r²SCAN+rVV10", "program": "dft", "known_error": "In our tests its isomer shifts missed 16 measured ones by 0.5 mm/s on average, and its quadrupole couplings missed 83 measured ones of various elements, three of them Sb's, by 10% in the median."}, "notes": ["The parameters are for atoms at rest. Velocities are for the γ ray of 37.13 keV. The coupling is eQVzz, for the ground level's tabulated quadrupole moment Q of −543 mb (Stone, IAEA, INDC(NDS)-0833, 2021).", "The isomer shift is against InSb, from the density at the nucleus by a straight line that is fitted to the measured shifts of 16 sites. In our tests that line put InSb itself at +0.47 mm/s, and not at zero. How well it ranks similar crystals hasn't been tested.", "Spin–orbit coupling is left out, which can move the gradients at and beside Au and Sb. In our tests it moved some heavy elements' by next to nothing, and Bi's in Bi₂Se₃ by over half."], "values": {"sites": {"Sb": {"isomer_shift_mm_per_s": 1.64, "quadrupole_coupling_mm_per_s": 7.66, "Vzz_1e21_V_per_m2": -17.5, "asymmetry": 0, "Vzz_axis": "along c"}}}, "structure": {"cell": {"a": 4.594, "c": 8.553}, "sites": [["Sr", "2g", 0, 0, 0.2403], ["Au", "1c", "1/3", "2/3", 0], ["Au", "1f", "2/3", "1/3", 0.5], ["Sb", "1d", "1/3", "2/3", 0.5], ["As", "1e", "2/3", "1/3", 0]], "relaxed_in": "r²SCAN+rVV10", "starting_structure": "a calculated one from the Open Quantum Materials Database"}, "ground_state": {"method": "r²SCAN+rVV10", "program": "dft", "energy_above_hull_meV_per_atom": 18, "magnetic_order": "none"}, "notes_on_the_results": {"notes": ["By Löwdin's projections, Sb's valence shell holds 1.51 s and 3.96 p electrons, of which the p orbital along the axis of Vzz holds 1.45 electrons, and the two across it 1.25 each on average. These counts move charge from anions to cations, so they compare only between sites with like neighbours, and to about 0.03 electron. In our tests an imbalance of under 0.2 electron followed the gradient poorly. In a few test crystals an s electron was worth about −19 mm/s of shift, and a p electron +1."]}, "run_times": {"this_property": ["r²SCAN+rVV10 single point with electric field gradients (6 atoms, 3,240 k-points): 16 s on 16 vCPUs (AMD EPYC).", "r²SCAN+rVV10 single point with electric field gradients (6 atoms, 1,568 k-points): 30 s on 4 vCPUs (AMD EPYC).", "r²SCAN+rVV10 single point (6 atoms, 726 k-points): 24 s on 4 vCPUs (AMD EPYC).", "Together these used 7.9 vCPU-minutes."]}}